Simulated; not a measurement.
{"formula": "C6H4BrNO2", "space_group": "P2_1/c", "property": "spin–orbit splittings at the band edges", "method": {"name": "r²SCAN with spin–orbit coupling", "program": "dft", "known_error": "In our tests on 11 semiconductors with no atom heavier than tellurium, r²SCAN's split-off energies were typically 5% under the measured ones (in Carrier and Wei, arXiv:cond-mat/0403409), while its gaps are usually too narrow, and its spin splittings have had only one test against measurement (Sakano et al., arXiv:1205.3005)."}, "notes": ["The bands, and so the gap, were made self-consistent with spin–orbit coupling, with no atom moved.", "The crystal has an inversion, which with time reversal keeps every level twofold, so no band's spins are split.", "Coordinates of k are in the reciprocal axes of the conventional cell.", "The remaining notes are on the crystal's structure and ground state.", "In a crystal of molecules, the gap in r²SCAN+rVV10 was typically 35 to 45% narrower than by G₀W₀ in our tests."], "caution": "The crystal's structure or ground state is in some doubt; see the notes after the results.", "structure": {"cell": {"a": 3.835, "b": 12.683, "c": 12.642, "beta": 95.35}, "sites": [["C", "4e", 0.0303, 0.0557, 0.3552], ["C", "4e", 0.1396, 0.1159, 0.4432], ["C", "4e", 0.1418, 0.7362, 0.6275], ["C", "4e", 0.1781, 0.6036, 0.2261], ["C", "4e", 0.2697, 0.71, 0.22], ["C", "4e", 0.4873, 0.7417, 0.8114], ["H", "4e", 0.1081, 0.5259, 0.8493], ["H", "4e", 0.2406, 0.2227, 0.0573], ["H", "4e", 0.302, 0.085, 0.511], ["H", "4e", 0.2706, 0.5593, 0.2962], ["O", "4e", 0.3753, 0.1866, 0.1211], ["O", "4e", 0.5309, 0.6471, 0.8232], ["N", "4e", 0.0531, 0.2177, 0.4516], ["Br", "4e", 0.2345, 0.5924, 0.6011]], "relaxed_in": "r²SCAN+rVV10", "starting_structure": "a measured one from the Crystallography Open Database"}, "values": {"r²SCAN_gap_without_the_coupling_eV": 3.44, "r²SCAN_gap_with_the_coupling_eV": 3.41, "valence_top_at": "Γ", "conduction_bottom_at": "zone-boundary point k = (0.5, 0, 0)", "valence_spin_splitting_meV": 0, "valence_spin_splitting_coefficient_α_eV_Å": 0, "conduction_spin_splitting_meV": 0, "conduction_spin_splitting_coefficient_α_eV_Å": 0}, "ground_state": {"method": "r²SCAN+rVV10", "program": "dft", "energy_above_hull_meV_per_atom": 286, "magnetic_order": "none"}, "notes_on_the_results": {"notes": ["Without the coupling, neither edge is a threefold level that lies clear of the other bands, so no split-off energy is given.", "The remaining notes are on the crystal's structure and ground state.", "Its volume ends 6% smaller than in the measured structure from which it began. The calculation leaves out thermal and zero-point expansion.", "Another structure of this formula, a measured one (COD 8105170) in space group P2_1/c too, made of separate C₆H₄O₂NBr molecules whose atoms are bonded differently, lies 11 meV per atom below the crystal."]}, "run_times": {"this_property": ["r²SCAN single point, 2 runs (56 atoms): 5 s (16 k-points) and 10 s (72 k-points) on 16 vCPUs (AMD EPYC).", "r²SCAN single point with band energies, 3 runs (56 atoms, 16 k-points): from 7 s (bands at 20 k-points) to 55 s (bands at 75 k-points) on 16 vCPUs, summing to 80 s.", "r²SCAN+SOC single point with band energies (56 atoms, 16 k-points, with a search for the band edges over many further k-points): 31 s on 16 vCPUs (Intel Xeon).", "Together these used 34 vCPU-minutes."]}}